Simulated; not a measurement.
{"formula": "Ti6RhC4", "space_group": "Cmcm", "property": "Bader charges", "method": {"name": "r²SCAN, with Bader's analysis of the density", "program": "our DFT code", "known_error": "In our tests on over 100 crystals, our DFT code's and VASP's mean charges of an element differed by 0.01 e in the median, and by about 0.3 e at most, in perchlorates, where our DFT code's match a calculation with all the electrons."}, "notes": ["Sites are numbered by element in the order of the structure's list, and are given only where an element's atoms differ by 0.05 e or more.", "A Bader charge is not an oxidation state: in a salt it's usually smaller, and in an alloy it also counts how the atoms share the space.", "Our own script averages the atoms' charges, and gives any maximum of the density on a bond between two like atoms of a non-metal or metalloid to those atoms.", "Electrons between the atoms, as in an electride, count as an atom's unless the density has a maximum there."], "values": {"mean_charges_e": {"Ti": 1.61, "Rh": -1.92, "C": -1.93}, "charges_of_unlike_sites_e": {"Ti1": 1.74, "Ti2": 1.32, "Ti3": 1.73, "Ti4": 1.56, "C1": -1.96, "C2": -1.9}, "mean_basin_volumes_Å3": {"Ti": 9.0, "Rh": 23.7, "C": 13.1}}, "structure": {"cell": {"a": 3.075, "b": 10.321, "c": 16.44}, "sites": [["Ti", "4a", 0, 0, 0], ["Ti", "4c", 0, 0.1533, 0.25], ["Ti", "8f", 0, 0.2758, 0.5772], ["Ti", "8f", 0, 0.4598, 0.1487], ["Rh", "4c", 0, 0.8389, 0.25], ["C", "8f", 0, 0.0915, 0.1218], ["C", "8f", 0, 0.3614, 0.0392]], "relaxed_in": "r²SCAN", "starting_structure": "a calculated one from the Alexandria database"}, "ground_state": {"method": "r²SCAN", "program": "our DFT code", "energy_above_hull_meV_per_atom": 39, "magnetic_order": "none"}, "run_times": {"this_property": ["Our DFT code, r²SCAN single point with Bader charges (22 atoms, 441 k-points): 30 s on 16 vCPUs (Intel Xeon)."]}}